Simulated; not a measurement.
{"formula": "Rb3AuSi4", "space_group": "Pmmn", "property": "Bader charges", "method": {"name": "r²SCAN, with Bader's analysis of the density", "program": "our DFT code", "known_error": "In our tests on over 100 crystals, our DFT code's and VASP's mean charges of an element differed by 0.01 e in the median, and by about 0.3 e at most, in perchlorates, where our DFT code's match a calculation with all the electrons."}, "notes": ["A Bader charge is not an oxidation state: in a salt it's usually smaller, and in an alloy it also counts how the atoms share the space.", "Our own script averages the atoms' charges, and gives any maximum of the density on a bond between two like atoms of a non-metal or metalloid to those atoms.", "The values leave out spin–orbit coupling.", "The remaining notes are on the crystal's structure and ground state.", "In an intermetallic compound, boride, carbide or silicide of a transition metal, the gap in r²SCAN can be too wide as well as too narrow."], "values": {"mean_charges_e": {"Rb": 0.77, "Au": -1.02, "Si": -0.32}, "mean_basin_volumes_Å3": {"Rb": 31.3, "Au": 31.8, "Si": 32.6}}, "structure": {"origin_choice": 2, "cell": {"a": 6.947, "b": 12.429, "c": 5.93}, "sites": [["Rb", "2a", 0.25, 0.25, 0.0691], ["Rb", "4e", 0.25, 0.0189, 0.6602], ["Au", "2b", 0.25, 0.75, 0.8066], ["Si", "4e", 0.25, 0.6468, 0.1723], ["Si", "4f", 0.5671, 0.25, 0.5623]], "relaxed_in": "r²SCAN", "starting_structure": "a calculated one, made by putting other elements into a structure from the Materials Project or the Crystallography Open Database and relaxing it with the learned potential PET-OMat"}, "ground_state": {"method": "r²SCAN", "program": "our DFT code", "energy_above_hull_meV_per_atom": 0, "magnetic_order": "none"}, "run_times": {"this_property": ["Our DFT code, r²SCAN single point with Bader charges (16 atoms, 80 k-points): 31 s on 4 vCPUs (Intel Xeon)."]}}